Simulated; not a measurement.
{"formula": "WMo2Mn5B2", "space_group": "P4/mbm", "property": "Bader charges", "method": {"name": "r²SCAN, with Bader's analysis of the density", "program": "our DFT code", "known_error": "In our tests on over 100 crystals, our DFT code's and VASP's mean charges of an element differed by 0.01 e in the median, and by about 0.3 e at most, in perchlorates, where our DFT code's match a calculation with all the electrons."}, "notes": ["A Bader charge is not an oxidation state: in a salt it's usually smaller, and in an alloy it also counts how the atoms share the space.", "Our own script averages the atoms' charges, and gives any maximum of the density on a bond between two like atoms of a non-metal or metalloid to those atoms.", "Electrons between the atoms, as in an electride, count as an atom's unless the density has a maximum there.", "The values leave out spin–orbit coupling.", "The remaining notes are on the crystal's structure and ground state.", "r²SCAN can give a metal moments that are too large, or that the real one lacks, and can choose the wrong order."], "caution": "The crystal's structure or ground state is in some doubt; see the notes after the results.", "values": {"mean_charges_e": {"W": -0.1, "Mo": 0.49, "Mn": 0.22, "B": -0.99}, "mean_basin_volumes_Å3": {"W": 16.2, "Mo": 14.6, "Mn": 10.5, "B": 9.2}}, "structure": {"cell": {"a": 8.586, "c": 3.16}, "sites": [["W", "2a", 0, 0, 0], ["Mo", "4g", 0.1722, 0.6722, 0], ["Mn", "2c", 0, 0.5, 0.5], ["Mn", "8j", 0.0695, 0.2166, 0.5], ["B", "4g", 0.3833, 0.8833, 0]], "relaxed_in": "r²SCAN", "starting_structure": "a calculated one from the Alexandria database"}, "ground_state": {"method": "r²SCAN", "program": "our DFT code", "energy_above_hull_meV_per_atom": 197, "magnetic_order": "ferrimagnetic"}, "notes_on_the_results": {"notes": ["The remaining notes are on the crystal's structure and ground state.", "In its magnetic order, a distortion shifts atoms by up to 0.03 Å, which is averaged out in the structure that is given."]}, "run_times": {"this_property": ["Our DFT code, r²SCAN single point with Bader charges (20 atoms, 352 k-points, spin-polarised): 2.7 min on 16 vCPUs (Intel Xeon)."]}}